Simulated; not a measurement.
{"formula": "RbFeUS3", "space_group": "Cmcm", "property": "magnetic ground state among collinear orders", "method": {"name": "r²SCAN", "program": "dft", "known_error": "On compounds of Ce, Yb and the actinides in our tests, it told rightly whether a magnet has a net moment or is an antiferromagnet in 29 of 41, and gave moments to 30 of 43 that have no magnetic order. Its competing phases and elements may have used any of our builds. Put on one zero, their energies agreed within 0.13 meV per atom in nine of ten, but about one magnetic run in fifty ended in another state."}, "notes": ["The moments are spins alone, and a site's is that within a sphere whose radius is about 0.4 of its atom's shortest bond.", "A label such as S1 counts that element's sites, in the structure's order.", "The values with spin–orbit coupling rest on a further run, with no atom moved and the spins started along c. All the others leave it out. A small change in an actinide's spin doesn't show that the coupling matters little.", "A partly filled 5f shell has several states in r²SCAN, and a calculation can end in one that is up to 0.1 eV per atom above the lowest, with another gap and another ranking of the magnetic orders.", "The moments on uranium are the spins alone, without the orbital moment, which opposes the spin and is usually as large or larger. The real moments on uranium, and their order, may be quite different, or they may vanish.", "Without a U, r²SCAN can turn an insulating sulfide or selenide with moments into a metal, as r²SCAN did GaV₄S₈ in our tests, though most such metals had no gap in HSE06 either.", "r²SCAN can give a metal moments that are too large, or that the real one lacks, and can choose the wrong order."], "caution": "Some of these results are doubtful; see the notes after them.", "structure": {"cell": {"a": 4, "b": 14.825, "c": 10.27}, "sites": [["Rb", "4c", 0, 0.2574, 0.25], ["Fe", "4c", 0, 0.5272, 0.25], ["U", "4a", 0, 0, 0], ["S", "4c", 0, 0.9378, 0.25], ["S", "8f", 0, 0.3826, 0.5667]], "relaxed_in": "r²SCAN", "starting_structure": "a calculated one from the Alexandria database"}, "values": {"magnetic_order": "ferrimagnetic", "kind_of_order_is_decided_in_this_method": false, "net_moment_μB_per_formula_unit": 1.0, "magnetisation_T": 0.077, "site_moments_μB": {"Fe": 2.93, "U": -2.05, "S1": 0.08, "S2": 0.08}, "spin_polarisation_at_fermi_level_percent": -100, "whole_band_gap_of_the_insulating_spin_eV": 2.55, "with_spin_orbit": {"sizes_of_spin_moments_μB": {"Fe": 2.91, "U": 1.9}, "net_spin_moment_μB_per_formula_unit": 1.1}, "without_it_on_the_same_k_points": {"sizes_of_spin_moments_μB": {"Fe": 2.93, "U": 2.05}, "net_spin_moment_μB_per_formula_unit": 1.0}, "list_of_orders": [{"order": "the ground state's order (spins opposed in all of the Fe–U pairs at 3.28 Å, none of the U–U pairs at 5.14 Å, none of the Fe–Fe pairs at 5.20 Å and all of the Fe–U pairs at 7.46 Å)", "energy_meV_per_magnetic_atom": 0}, {"order": "spins opposed in all of the Fe–U pairs at 3.28 Å, none of the U–U pairs at 5.14 Å, none of the Fe–Fe pairs at 5.20 Å and none of the Fe–U pairs at 7.46 Å", "energy_meV_per_magnetic_atom": 0.3}, {"order": "spins opposed in half of the Fe–U pairs at 3.28 Å, none of the U–U pairs at 5.14 Å, all of the Fe–Fe pairs at 5.20 Å and half of the Fe–U pairs at 7.46 Å", "energy_meV_per_magnetic_atom": 80}, {"order": "spins opposed in half of the Fe–U pairs at 3.28 Å, all of the U–U pairs at 5.14 Å, none of the Fe–Fe pairs at 5.20 Å and half of the Fe–U pairs at 7.46 Å", "energy_meV_per_magnetic_atom": 87}]}, "ground_state": {"method": "r²SCAN", "program": "dft", "energy_above_hull_meV_per_atom": 0}, "notes_on_the_results": {"notes": ["By their coarse meshes of k-points, the list's energies can be several meV off.", "The polarisation is averaged over about 0.1 eV, and is negative since it favours the minority spin.", "The magnetic order is undecided, since the lowest states are too close to rank with confidence. One of them has opposed spins and no net moment, and the values are for another. Spins are opposed in all of the Fe–U pairs at 3.28 Å and in none of the Fe–Fe pairs at 4.00 Å. The pairs that S bridges at over 140° are U–S–U at 5.14 Å (140°), all parallel.", "This is the lowest state found from 11 collinear starts. The list's distances and energies, per Fe or U atom, are from rougher runs with fewer k-points, on the structure relaxed from parallel spins. Some spins of a parallel start turned over by themselves, so there is no relaxed parallel state to compare with. The list leaves out further states, from +95 up.", "It is a half-metal, with its gap in the majority spin. r²SCAN puts the filled 5f levels of uranium too high and the empty ones too low, which can close a gap, and then makes its magnetic order and spin polarisation unreliable."]}}